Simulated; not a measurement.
{"formula": "KSn2I6", "space_group": "C2/m", "property": "optical response and colour of a metal", "method": {"name": "r²SCAN+rVV10", "program": "dft", "known_error": "In our tests on 21 metals, its reflectance near 633 nm missed the measured one by 4 percentage points in the median, but by 19 to 28 in copper, TiN and AuAl₂, and in an earlier test by 38 in VN."}, "notes": ["The spectrum is that of independent particles, without local fields or spin–orbit coupling. The free electrons' damping isn't calculated, but taken as 0.1 eV. The transitions between bands are smeared by 0.1 eV, and their lifetimes, which would smooth peaks and dips, are left out.", "A reflectance is a flat surface's at normal incidence, and the colour is that of its mirror reflection in daylight. They and ε are means over polarisations. The film is free-standing and has that mean ε, and the sunlight is AM1.5G. The sphere is far smaller than the wavelength, and a value for a range is a mean over photon energy. The dip is the lowest clear local minimum from 390 to 750 nm, and its place is only rough.", "The lowest plasmon is taken as the first energy at which ε₁ rises through zero with an ε₂ under 2, or under 5 if that zero is sharp. The strongest peak of energy loss can lie far higher."], "caution": "Some of these results are doubtful; see the notes after them.", "structure": {"cell": {"a": 14.537, "b": 5.8, "c": 11.051, "beta": 120.59}, "sites": [["K", "2a", 0, 0, 0], ["Sn", "4i", 0.1922, 0, 0.6713], ["I", "4i", 0.0045, 0, 0.6886], ["I", "4i", 0.2937, 0, 0.379], ["I", "4i", 0.3423, 0, 0.9656]], "relaxed_in": "r²SCAN+rVV10", "starting_structure": "a calculated one from the Alexandria database"}, "values": {"unscreened_plasma_energy_of_free_electrons_eV": 2.57, "least_unscreened_plasma_energy_over_polarisations_eV": 0.14, "polarisation_of_plasmon_and_onset": "in the direction in which the crystal conducts best", "lowest_plasmon_eV": 2.16, "interband_onset_eV": 1.44, "width_of_clear_window_above_plasmon_eV": 0.0, "reflectance_percent": {"450 nm": 15, "550 nm": 14, "633 nm": 21, "650 nm": 22}, "permittivity_at_633_nm": {"ε1": 3.3, "ε2": 0.97}, "dip_in_reflectance": {"wavelength_nm": 520, "reflectance_percent": 13}, "interband_ε2": {"0.5 eV": 0.0, "0.75 eV": 0.0, "1 eV": 0.06, "1.25 eV": 0.38, "1.5 eV": 0.81, "2 eV": 0.86, "3 eV": 1.1, "5 eV": 5.2}, "colour_CIELAB": {"L*": 46, "a*": 11, "b*": 2, "C*": 11}, "sunlight_absorbed_by_an_opaque_piece_percent": 72, "daylight_through_a_10_nm_film_percent": 90, "width_of_hyperbolic_range_eV": 1.37, "absorption_of_a_small_sphere_in_water_um2_per_um3": {"400 to 700 nm": 7.8, "700 to 1350 nm": 13}, "mean_interband_ε2_from_800_to_2500_nm": 0.24}, "ground_state": {"method": "r²SCAN+rVV10", "program": "dft", "energy_above_hull_meV_per_atom": 64, "magnetic_order": "none"}, "notes_on_the_results": {"notes": ["The free electrons' plasma energy is 2.57 eV (4.4 along b, 0.2 nearly perpendicular to the ab plane and 0.1 at 9° from a). The plasmon is given for light polarised in the direction in which the crystal conducts best. With the transitions between bands, the lowest plasmon lies at 2.16 eV, where that polarisation's ε₁ rises through zero and ε₂, with the free electrons' part, is 1.3.", "Up to 8 eV, the mean ε₂ of the transitions between bands has local peaks of 1.0 at 1.8 eV, 6.8 at 4.6 eV and 5.0 at 7.6 eV. For light polarised in the direction in which the crystal conducts best, the ε₂ of the transitions between bands first reaches 1 at 1.44 eV. It is over 1 at the plasmon, so no clear window, in which it would stay under 1, opens there.", "At 633 nm, by axis, ε is −0.76 + 1.7i along b, 5.1 + 0.60i at 27° from c and 5.5 + 0.64i at 58° from a. Depending on the polarisation, the reflectance runs from 15 to 32%, a contrast of 17 points.", "Between 0.5 and 5 eV, a small sphere of it in water absorbs with its most prominent peak at 1.48 eV, where its cross-section for each volume is 31 μm² per μm³ and ε is −3.6 + 1.7i for the polarisation that absorbs most. By 5 eV that cross-section has risen further, to 41. The sphere's plasmon needs ε₁ near −3.5 and a small ε₂.", "From 0.3 eV, the lowest energy that is looked at, to 1.67 eV the crystal is hyperbolic: ε₁ is negative for one polarisation and positive for another, and in both larger in size than ε₂. The loss matters least at 0.95 eV, where ε is −17 + 2.3i along b and 4.9 + 0.02i at 23° from c. Its upper end is set by the negative ε₁, and just beyond it ε is −2.0 + 2.0i along b.", "Local fields would change ε most for light polarised perpendicular to its layers. Its free electrons move almost only along one direction. Such a metal often opens a gap by a Peierls distortion, which needs a larger cell or less symmetry than the relaxation allows.", "The remaining notes are on the crystal's structure and ground state.", "In our runs, under 1% of the halogen-rich crystals that began from a measured structure were metals without moments. So the real crystal may distort, split its valences or take moments, and have a gap, though HSE06 seldom opened one in such a metal's own structure."]}, "run_times": {"this_property": ["r²SCAN+rVV10 single point with independent-particle optics (9 atoms, 180 k-points, 90-point k-mesh for the optics, 174 bands, k·p interpolation between the k-points): 90 s on 16 vCPUs (Intel Xeon)."]}}